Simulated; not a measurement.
{"property": "hyperfine couplings of a paramagnetic defect, as ESR and ENDOR would see them", "host": "α-Al₂O₃", "formula": "Al2O3", "defect": "Ca on a site of Al next to an interstitial H", "symbol": "Ca_Al–H_i", "charge": 2, "spin_S": "1", "method": "Every coupling is calculated by DFT, and not measured, in the plane-wave PAW program VASP 6.6.1 (a patched build), with the tensors as in Szász, Hornos, Marsman and Gali (Phys. Rev. B 88, 075202). Each is under its method's name: the screened hybrid HSE06; DD-PBE0, an unscreened hybrid with a share of 1/ε∞ = 0.322 of exact exchange (with ε∞ from r²SCAN in our DFT code); the meta-GGA r²SCAN; or the GGA PBEsol. With less exact exchange a trapped carrier tends to spread further. The cell has 190 sites, on r²SCAN's lattice from our DFT code, with the Γ point alone, a cutoff of 400 eV and the PAW files Al_GW, Ca_sv_GW, H and O. The starting structure and the spin came from an earlier search over sites, shapes and spins, in r²SCAN and HSE06 in our DFT code. HSE06 relaxed it at that spin, aiming at forces under 0.05 eV/Å. Each method was then made self-consistent at that one structure and spin, from HSE06's orbitals. The contact term includes VASP's perturbative term for the core's polarisation at O, which VASP finds with a GGA's potential in every method. It leaves out the frozen core's polarisation at Al and Ca. No zero-field splitting is given, since this method can't give one for spins on heavier atoms or on separate anions. The calculation is scalar-relativistic, with no spin–orbit coupling, and so has no g shift and no orbital term. It has no vibrations either. Nuclear spins, moments and abundances are from EasySpin's table, after Stone (IAEA INDC(NDS)-0658 and 0650).", "lab_check": "For nuclei other than transition-metal guests' own, the method passed its check against 73 measured couplings of 45 centres: HSE06's median error in a coupling's size was 7%, with 65 within 30%. DD-PBE0's was 7%, r²SCAN's 10% and PBEsol's 19%. HSE06's median error in 16 measured quadrupole couplings' sizes was 8%, and 58 of 71 centres had the point group of their source's model. Signs weren't checked, and many of the measured values were read from abstracts or from others' tables. Another 8 measured centres have no finished calculation.", "known_error": "In tests in HSE06 on a few centres, the largest coupling of the atom with the most spin changed by up to 7% in a cell twice as large (5 centres, in SiC, AlN, Si₃N₄ and HfO₂), by up to 3% with a higher cutoff and finer grids (9 centres), and by under 1% when relaxed further (10). In the first two of those tests, weaker couplings changed by up to 11% and 6%. All of those were at the Γ point. For five more centres in smaller cells of InGaZnO₄, In₂O₃ and ZnO, three of them at a mean-value point, the higher cutoff and finer grids changed none by over 4%. In narrower gaps the spin reaches further, and the errors are larger: for Se⁺ in Si, in PBEsol, 512 sites on a mesh changed the nearest Si's coupling by about 20%, and a weaker one by over a factor of two. Each PAW file was tested on a few small radicals or free ions, against all-electron X2C in PySCF in the same functional, with the coupling's operator by our own code. Each isotope below has VASP's error in a for the worst test with s-like spin, and for the worst with pure p or d spin, whose a comes from polarisation alone, where there was such a test. Those errors are percentages of the all-electron HSE06 value, and a positive one lies on the side away from zero. With p or d spin, much of r²SCAN's and PBEsol's difference from HSE06 in a is this error in the core's treatment, so b and the atoms' spins compare the functionals more fairly. The field gradients weren't tested in that way. Quadrupole couplings of B, Zn, Ga, Ge and In may be somewhat off. Searching 61 defects again, with three times the random moves, found a lower state at 7 of their 183 stable charges (4%).", "definitions": "Couplings are for H = S·A·I, with the state's whole spin S, and include the sign of the isotope's magnetic moment. The isotropic part a is the contact term. The axial part b is half of the dipolar principal value of largest size, so an axial tensor has a + 2b along its axis and a − b across it. At g = 2, 28.0 MHz splits a line by 1 mT. Vzz is the electric field gradient's principal value of largest size, and η is |Vxx − Vyy|/|Vzz|. In the methods other than HSE06, b and Vzz are from the principal values whose axes lie nearest to HSE06's. An atom's spin is the net spin, in electrons, of all the space that is nearer to it than to any other atom, so a vacancy's is shared among its neighbours. The parts by angular momentum are those within its PAW sphere, which misses much of a diffuse orbital and can take in some of a neighbour's. Places are in Å from the defect's middle. They and the axes are in the Cartesian frame of the primitive cell below. A small v is a vacancy.", "notes": ["The quadrupole coupling of Al may be somewhat too small, through its PAW file."], "structure_in_HSE06": {"in_words": "One Ca lies 0.31 Å from a 6-fold site of Al, with 6 O at 2.08 to 2.42 Å. One H lies between the sites, with 1 O at 0.99 Å. Those two atoms are 3.19 Å apart.", "atoms_as_element_x_y_z_spin": ["Ca 0.92 0.36 1.25 0.03", "H -0.92 -0.36 -1.25 0.00", "O -0.75 0.24 -0.49 0.00", "O 0.11 -1.11 -2.51 0.00", "O -2.25 0.44 -2.56 0.00", "O -0.22 -1.26 1.86 0.00", "Al 0.99 0.37 -1.72 0.00", "Al -1.61 -1.15 0.59 0.00", "O 2.97 0.14 1.84 0.39", "O -0.03 2.21 1.83 0.45", "Al -1.57 1.78 -1.29 0.00", "O 1.61 1.66 -0.48 0.00", "O 1.65 -0.94 -0.47 0.01", "O -0.81 -2.53 -0.37 0.00", "Al -1.53 -1.05 -3.44 0.00", "O -3.18 -0.94 -0.36 0.00", "O -0.06 1.69 -2.54 0.00", "O 0.10 4.34 1.71 0.46", "O 4.77 -1.03 1.68 0.53"]}, "spin_on_all_atoms_by_element": {"HSE06": {"Al": -0.03, "Ca": 0.03, "H": 0.0, "O": 2.0}, "DD-PBE0": {"Al": -0.04, "Ca": 0.03, "H": 0.0, "O": 2.01}, "r²SCAN": {"Al": -0.03, "Ca": 0.03, "H": 0.0, "O": 2.0}, "PBEsol": {"Al": -0.01, "Ca": 0.03, "H": 0.0, "O": 1.98}}, "isotopes": {"⁴³Ca": {"I": "7/2", "γ/2π_MHz/T": -2.869, "Q_barn": -0.0408, "natural_abundance_percent": 0.135, "tests_on_radicals": {"with s-like spin": {"all_electron_a_in_HSE06_MHz": -299, "VASP's_error_percent": {"HSE06": 2, "r²SCAN": 3, "PBEsol": 3}}, "VASP's_error_in_b_in_HSE06_percent": -3}}, "¹H": {"I": "1/2", "γ/2π_MHz/T": 42.577, "natural_abundance_percent": 99.9885, "tests_on_radicals": {"with s-like spin": {"all_electron_a_in_HSE06_MHz": 1440, "VASP's_error_percent": {"HSE06": 0, "r²SCAN": 1, "PBEsol": 0}}}}, "¹⁷O": {"I": "5/2", "γ/2π_MHz/T": -5.774, "Q_barn": -0.0256, "natural_abundance_percent": 0.038, "tests_on_radicals": {"with s-like spin": {"all_electron_a_in_HSE06_MHz": -275, "VASP's_error_percent": {"HSE06": 3, "r²SCAN": 15, "PBEsol": 6}}, "with pure p spin": {"all_electron_a_in_HSE06_MHz": -58.8, "VASP's_error_percent": {"HSE06": 5, "r²SCAN": 69, "PBEsol": 19}}, "VASP's_error_in_b_in_HSE06_percent": 2}}, "²⁷Al": {"I": "5/2", "γ/2π_MHz/T": 11.103, "Q_barn": 0.1466, "natural_abundance_percent": 100.0, "tests_on_radicals": {"with s-like spin": {"all_electron_a_in_HSE06_MHz": 640, "VASP's_error_percent": {"HSE06": -1, "r²SCAN": -5, "PBEsol": 0}}, "with pure p spin": {"all_electron_a_in_HSE06_MHz": -118, "VASP's_error_percent": {"HSE06": 4, "r²SCAN": 11, "PBEsol": -4}}, "VASP's_error_in_b_in_HSE06_percent": 0}}}, "about_the_shells": "No symmetry was imposed on the runs. The approximate point group has those of the crystal's operations that keep the nearby atoms within 0.07 Å (0.2 Å in a flexible network, if its bonds match), and the main spins and their couplings within 15%, in HSE06 or on a mesh if one was run. Spins and tensors are averaged over it, since the supercell and its k-point often have less symmetry than the defect. Where they split like nuclei by more than that, the group found is too low. A shell is the nuclei of one element that lie about as far from the defect's middle and whose principal values match within about 5% of the largest, by symmetry or by chance. Its values are their mean, and its place, neighbours and axis are those of one of them. Only the defect's own atoms, those with the most spin and the most strongly coupled are given, and none that lies nearly as close to the defect's image in the next cell. The values are for one frozen structure, whose spin can be gathered on fewer atoms than ESR finds. A real centre that hops or tunnels between like distortions shows their average, and one on another of the host's sites may differ.", "approximate_point_group": "C1", "shells": [{"nucleus": "⁴³Ca", "count": 1, "role": "the defect's own", "place_Å": "0.92 0.36 1.25", "from_the_nearest_atom_with_the_most_spin_Å": 4.11, "neighbours": "6 O at 2.08 to 2.42 Å", "spin_on_each_atom": {"HSE06": 0.028, "DD-PBE0": 0.027, "r²SCAN": 0.028, "PBEsol": 0.03}, "spin_in_its_sphere_in_HSE06": {"s": 0.008, "p": 0.01, "d": 0.016}, "isotropic_a_MHz": {"HSE06": -13.3, "DD-PBE0": -13.5, "r²SCAN": -13.1, "PBEsol": -10.7}, "axial_b_MHz": {"HSE06": -1.57, "DD-PBE0": -1.55, "r²SCAN": -1.6, "PBEsol": -1.62}, "principal_values_in_HSE06_MHz": [-16.5, -13.2, -10.4], "quadrupole_coupling_eQVzz/h_MHz": {"HSE06": 4.94, "DD-PBE0": 4.96, "r²SCAN": 4.84, "PBEsol": 4.71}, "η_in_HSE06": 0.74}, {"nucleus": "¹H", "count": 1, "role": "the defect's own", "place_Å": "-0.92 -0.36 -1.25", "from_the_nearest_atom_with_the_most_spin_Å": 6.44, "neighbours": "1 O at 0.99 Å", "spin_on_each_atom": {"HSE06": 0.0, "DD-PBE0": 0.0, "r²SCAN": 0.0, "PBEsol": 0.0}, "isotropic_a_MHz": {"HSE06": 0.14, "DD-PBE0": 0.12, "r²SCAN": 0.14, "PBEsol": 0.17}, "axial_b_MHz": {"HSE06": 0.47, "DD-PBE0": 0.47, "r²SCAN": 0.47, "PBEsol": 0.48}, "principal_values_in_HSE06_MHz": [1.08, -0.52, -0.15], "axis_of_b_in_HSE06": "0.49 0.50 0.72"}, {"nucleus": "¹⁷O", "count": 1, "role": "the one with the most spin in HSE06", "place_Å": "4.77 -1.03 1.68", "neighbours": "4 Al at 1.87 to 2.19 Å and 1 O at 2.15 Å", "spin_on_each_atom": {"HSE06": 0.528, "DD-PBE0": 0.549, "r²SCAN": 0.479, "PBEsol": 0.423}, "spin_in_its_sphere_in_HSE06": {"s": 0.011, "p": 0.451}, "isotropic_a_MHz": {"HSE06": -28.5, "DD-PBE0": -31.5, "r²SCAN": -39.6, "PBEsol": -16.9}, "core's_part_of_a_in_HSE06_MHz": 36.4, "axial_b_MHz": {"HSE06": -43.2, "DD-PBE0": -45.0, "r²SCAN": -39.5, "PBEsol": -34.0}, "principal_values_in_HSE06_MHz": [-115, 14.8, 14.7], "axis_of_b_in_HSE06": "0.76 -0.54 -0.37", "quadrupole_coupling_eQVzz/h_MHz": {"HSE06": -9.13, "DD-PBE0": -9.63, "r²SCAN": -8.03, "PBEsol": -6.68}, "η_in_HSE06": 0.36}, {"nucleus": "¹⁷O", "count": 1, "place_Å": "-0.03 2.21 1.83", "from_the_nearest_atom_with_the_most_spin_Å": 5.79, "neighbours": "3 Al at 1.87 to 1.97 Å, 1 O at 2.14 Å and 1 Ca at 2.16 Å", "spin_on_each_atom": {"HSE06": 0.454, "DD-PBE0": 0.464, "r²SCAN": 0.423, "PBEsol": 0.379}, "spin_in_its_sphere_in_HSE06": {"s": 0.011, "p": 0.39}, "isotropic_a_MHz": {"HSE06": -33.1, "DD-PBE0": -36.1, "r²SCAN": -40.8, "PBEsol": -21.3}, "core's_part_of_a_in_HSE06_MHz": 31.5, "axial_b_MHz": {"HSE06": -37.7, "DD-PBE0": -38.7, "r²SCAN": -35.1, "PBEsol": -30.4}, "principal_values_in_HSE06_MHz": [-108, 4.74, 4.54], "axis_of_b_in_HSE06": "-0.19 0.98 -0.04", "quadrupole_coupling_eQVzz/h_MHz": {"HSE06": -7.2, "DD-PBE0": -7.51, "r²SCAN": -6.31, "PBEsol": -5.12}, "η_in_HSE06": 0.26}, {"nucleus": "¹⁷O", "count": 1, "place_Å": "0.10 4.34 1.71", "from_the_nearest_atom_with_the_most_spin_Å": 7.11, "neighbours": "4 Al at 1.88 to 2.12 Å and 1 O at 2.14 Å", "spin_on_each_atom": {"HSE06": 0.462, "DD-PBE0": 0.476, "r²SCAN": 0.418, "PBEsol": 0.372}, "spin_in_its_sphere_in_HSE06": {"s": 0.01, "p": 0.396}, "isotropic_a_MHz": {"HSE06": -28.2, "DD-PBE0": -31.4, "r²SCAN": -36.6, "PBEsol": -16.5}, "core's_part_of_a_in_HSE06_MHz": 32.1, "axial_b_MHz": {"HSE06": -38.1, "DD-PBE0": -39.3, "r²SCAN": -34.6, "PBEsol": -29.8}, "principal_values_in_HSE06_MHz": [-104, 9.96, 9.86], "axis_of_b_in_HSE06": "0.11 0.95 -0.30", "quadrupole_coupling_eQVzz/h_MHz": {"HSE06": -8.07, "DD-PBE0": -8.41, "r²SCAN": -7.02, "PBEsol": -5.85}, "η_in_HSE06": 0.4}, {"nucleus": "¹⁷O", "count": 1, "place_Å": "2.97 0.14 1.84", "from_the_nearest_atom_with_the_most_spin_Å": 2.15, "neighbours": "3 Al at 1.86 to 1.94 Å and 1 Ca at 2.15 Å", "spin_on_each_atom": {"HSE06": 0.391, "DD-PBE0": 0.391, "r²SCAN": 0.376, "PBEsol": 0.347}, "spin_in_its_sphere_in_HSE06": {"s": 0.011, "p": 0.337}, "isotropic_a_MHz": {"HSE06": -32.7, "DD-PBE0": -35.5, "r²SCAN": -39.2, "PBEsol": -22.1}, "core's_part_of_a_in_HSE06_MHz": 27.3, "axial_b_MHz": {"HSE06": -32.8, "DD-PBE0": -33.0, "r²SCAN": -31.4, "PBEsol": -28.0}, "principal_values_in_HSE06_MHz": [-98.3, 0.23, 0.0], "axis_of_b_in_HSE06": "0.94 -0.35 -0.03", "quadrupole_coupling_eQVzz/h_MHz": {"HSE06": -6.04, "DD-PBE0": -6.14, "r²SCAN": -5.49, "PBEsol": -4.65}, "η_in_HSE06": 0.28}, {"nucleus": "²⁷Al", "count": 1, "place_Å": "0.90 3.08 3.21", "from_the_nearest_atom_with_the_most_spin_Å": 5.85, "neighbours": "6 O at 1.80 to 2.12 Å", "spin_on_each_atom": {"HSE06": -0.006, "DD-PBE0": -0.008, "r²SCAN": -0.005, "PBEsol": -0.002}, "spin_in_its_sphere_in_HSE06": {"s": -0.003, "p": -0.004, "d": -0.001}, "isotropic_a_MHz": {"HSE06": -12.2, "DD-PBE0": -13.7, "r²SCAN": -9.2, "PBEsol": -6.91}, "axial_b_MHz": {"HSE06": 0.28, "DD-PBE0": 0.34, "r²SCAN": 0.19, "PBEsol": 0.06}, "principal_values_in_HSE06_MHz": [-12.7, -12.3, -11.7], "axis_of_b_in_HSE06": "0.06 0.95 0.29", "quadrupole_coupling_eQVzz/h_MHz": {"HSE06": -6.23, "DD-PBE0": -6.2, "r²SCAN": -6.17, "PBEsol": -6.33}, "η_in_HSE06": 0.93}, {"nucleus": "²⁷Al", "count": 1, "place_Å": "3.22 -1.08 3.23", "from_the_nearest_atom_with_the_most_spin_Å": 2.19, "neighbours": "6 O at 1.80 to 2.19 Å", "spin_on_each_atom": {"HSE06": -0.006, "DD-PBE0": -0.008, "r²SCAN": -0.005, "PBEsol": -0.002}, "spin_in_its_sphere_in_HSE06": {"s": -0.003, "p": -0.004, "d": -0.001}, "isotropic_a_MHz": {"HSE06": -11.6, "DD-PBE0": -12.9, "r²SCAN": -9.01, "PBEsol": -6.97}, "axial_b_MHz": {"HSE06": 0.26, "DD-PBE0": 0.31, "r²SCAN": 0.15, "PBEsol": 0.08}, "principal_values_in_HSE06_MHz": [-12.0, -11.7, -11.1], "axis_of_b_in_HSE06": "-0.60 0.71 -0.38", "quadrupole_coupling_eQVzz/h_MHz": {"HSE06": -6.65, "DD-PBE0": -6.67, "r²SCAN": -6.55, "PBEsol": -6.67}, "η_in_HSE06": 0.82}], "agreement_between_methods": {"about": "Each is against HSE06. The overlap is 1 − Σ|s − s′|/Σ(|s| + |s′|) over all atoms, and is 1 where their spins are the same. The counts and the mean are over the shells above that have a principal value of 5 MHz or more in HSE06, and the mean is of the changes' sizes, in the principal value whose axis lies nearest to that of HSE06's largest.", "DD-PBE0": {"overlap_of_the_atoms'_spins": 0.98, "shells_with_the_same_sign_of_a": "7 of 7", "same_strongest_shell": true, "mean_change_in_the_largest_principal_value_percent": 6}, "r²SCAN": {"overlap_of_the_atoms'_spins": 0.93, "shells_with_the_same_sign_of_a": "7 of 7", "same_strongest_shell": true, "mean_change_in_the_largest_principal_value_percent": 8}, "PBEsol": {"overlap_of_the_atoms'_spins": 0.85, "shells_with_the_same_sign_of_a": "7 of 7", "same_strongest_shell": true, "mean_change_in_the_largest_principal_value_percent": 27}}, "host_crystal": {"space_group": "R-3c", "primitive_cell_Å": ["-4.7596 0.0000 0.0000", "2.3798 -4.1219 0.0000", "-2.3798 1.3740 4.3321"], "supercell_matrix": [[-2, -3, -1], [0, 2, -1], [3, 0, -1]], "nearest_image_Å": 12.7}, "run_times": ["a rough start in PBEsol or PBEsol+U, an HSE06 relaxation, and the couplings in HSE06 and then in the three other methods, in VASP (191 atoms): 6,489 s on 16 vCPUs (AMD EPYC)."]}